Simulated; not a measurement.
{"formula": "FrVBr3", "space_group": "P6_3/mmc", "property": "refractive index and optical absorption", "method": {"name": "r²SCAN+U+rVV10 by independent particles, moved to HSE06's gap, without excitons, local fields, phonons or spin–orbit coupling", "program": "dft", "known_error": "We have no test on magnets, and in our tests on 54 other crystals with direct gaps over 1.2 eV, it missed the refractive index measured below the gap by 3% on average."}, "notes": ["In a magnet one shift for all transitions is crude, and those within an ion's own shell, which colour many such crystals, are missing.", "The onsets share the error of HSE06's gap. In our tests on 44 magnetic insulators of 3d metals, HSE06 missed the measured gap, mostly an edge of absorption, by 0.7 eV on average, and was usually too wide.", "The remaining notes are on the crystal's structure and ground state.", "Nearly all the compounds of Fr from which the hull is built are copies of like elements' compounds, so a missing competing phase is likelier than usual.", "In our tests on five chlorides and bromides, the gap in r²SCAN with a U was up to 1.5 eV too narrow.", "r²SCAN+U+rVV10 can choose the wrong magnetic order, or give one to a crystal that really has none."], "values": {"refractive_index_at_long_wavelengths": 1.85, "electronic_permittivity": 3.43, "refractive_index_at_589_nm": 1.89, "refractive_index_at_589_nm_by_polarisation": {"across c": 1.87, "along c": 1.92}, "birefringence_at_long_wavelengths": 0.039, "birefringence_at_589_nm": 0.045, "abbe_number": 35, "onset_of_direct_absorption_at_1_per_μm_eV": 4.3, "onset_above_band_gap_eV": 0.21, "onset_of_direct_absorption_at_10_per_μm_eV": 5.24, "direct_absorption_at_589_nm_per_μm": 0, "efficiency_of_an_ideal_solar_cell_0.5_μm_thick_by_direct_absorption_percent": 0.0}, "structure": {"cell": {"a": 7.62, "c": 6.328}, "sites": [["Fr", "2c", "1/3", "2/3", 0.25], ["V", "2a", 0, 0, 0], ["Br", "6h", 0.8392, 0.6784, 0.25]], "relaxed_in": "r²SCAN+U+rVV10 (U = 1 eV on V)", "starting_structure": "a guess, made by putting other elements into another crystal's structure, with its cell estimated from like compounds, by learned potentials and a fit to DFT's volumes"}, "ground_state": {"method": "r²SCAN+U+rVV10", "program": "dft", "energy_above_hull_meV_per_atom": 0, "magnetic_order": "antiferromagnetic"}, "notes_on_the_results": {"notes": ["Every transition is moved up by 1.04 eV, which makes the least direct gap 4.17 eV, as in HSE06. The band gap in HSE06 is 4.09 eV, and without phonons nothing is absorbed between the two.", "The transition across r²SCAN+U+rVV10's least direct gap is forbidden or nearly so: its Kane energy 2|p|²/m is under 0.01 eV. The first transition at that point whose mean Kane energy is 1 eV or more lies 1.88 eV higher.", "The polarisations' onsets lie close together: their spread, from where one reaches 1 per μm to where all do, is 0.02 eV.", "Up to 11 eV, the mean ε₂, smoothed by 0.1 eV, has 6 peaks, of which the lowest in energy and the most prominent are 0.20 at 4.4 eV, 1.8 at 6.1 eV, 4.6 at 7.6 eV and 4.6 at 9.9 eV."]}, "run_times": {"this_property": ["HSE06 single point with band energies (20 atoms, 8 k-points, bands at 5 k-points, spin-polarised): 73 s on 32 vCPUs (Intel Xeon).", "r²SCAN+U+rVV10 single point with independent-particle optics, 2 runs (20 atoms, 64 k-points, spin-polarised): 73 s (1 k-point for the optics, 66 empty bands) and 48 min (130 empty bands, k·p interpolation between the k-points) on 16 vCPUs (Intel Xeon).", "Together these used 14 vCPU-hours."]}}